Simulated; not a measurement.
{"formula": "C8H12ClN3O3S", "space_group": "P2_1", "property": "orbital make-up of the electronic states", "method": {"name": "r²SCAN+rVV10, with Löwdin's projections of the states", "program": "our DFT code", "known_error": "In our tests on 61 crystals, our DFT code and VASP agreed within 0.05 eV on a centre and 1 point on a share nine times in ten, but another choice of orbitals often changes a share by 10 to 60% of itself, and typically moves a centre by 0.1 eV, or by 0.3 for an early metal's d and 0.7 for a metal's p."}, "notes": ["Our DFT code projects the states on free atoms' orbitals, made orthogonal by Löwdin's method, and our own script averages over energy, so counts and shares are approximate.", "A shell's centre is the mean energy of the middle 80% of its filled states, over all its element's atoms, and its marks are the means around their 10% and 90% points. Its count includes its share of the bonds, so a formally empty shell has one too.", "Energies are from the valence-band top, and states are counted down to −12 eV. A shell may have gaps between its marks, so its centre is a mean and needn't be a level. Weight in a distant band can pull a mark far out, and the centre too.", "The shares of the highest filled and the lowest empty state are means over any states that are degenerate with them. Those within 0.3 eV can differ, since a flatter band nearby can outweigh that state.", "The rest of the states lies in shells that aren't named, such as most elements' outer s, or in no orbital, as between the atoms.", "The remaining notes are on the crystal's structure and ground state.", "In a crystal of molecules, the gap in r²SCAN+rVV10 was typically 35 to 45% narrower than by G₀W₀ in our tests."], "caution": "Some of these results are doubtful; see the notes after them.", "structure": {"cell": {"a": 5.541, "b": 11.852, "c": 8.276, "beta": 104.9}, "sites": [["C", "2a", 0.0057, 0, 0.1706], ["C", "2a", 0.0379, 0.7652, 0.1457], ["C", "2a", 0.0866, 0.5149, 0.4758], ["C", "2a", 0.1119, 0.314, 0.7681], ["C", "2a", 0.1787, 0.8365, 0.0675], ["C", "2a", 0.2659, 0.4827, 0.6425], ["C", "2a", 0.386, 0.3695, 0.441], ["C", "2a", 0.4766, 0.25, 0.4316], ["H", "2a", 0.0486, 0.6747, 0.134], ["H", "2a", 0.0931, 0.0447, 0.5114], ["H", "2a", 0.1717, 0.5793, 0.4137], ["H", "2a", 0.231, 0.265, 0.71], ["H", "2a", 0.2427, 0.0016, 0.0139], ["H", "2a", 0.2692, 0.1839, 0.2254], ["H", "2a", 0.3581, 0.5565, 0.7103], ["H", "2a", 0.322, 0.7489, 0.5119], ["H", "2a", 0.3693, 0.7152, 0.9816], ["H", "2a", 0.387, 0.1921, 0.5021], ["H", "2a", 0.4234, 0.8538, 0.9243], ["H", "2a", 0.4771, 0.426, 0.37], ["O", "2a", 0.0012, 0.1027, 0.1896], ["O", "2a", 0.4439, 0.4072, 0.6126], ["O", "2a", 0.4356, 0.2176, 0.2623], ["N", "2a", 0.1264, 0.4278, 0.7531], ["N", "2a", 0.1441, 0.9497, 0.0761], ["N", "2a", 0.338, 0.7996, 0.9871], ["S", "2a", 0.0516, 0.3856, 0.3575], ["Cl", "2a", 0.4758, 0.0536, 0.8685]], "relaxed_in": "r²SCAN+rVV10", "starting_structure": "a measured one from the Crystallography Open Database"}, "values": {"filled_shells": {"C 2p": {"electrons_per_atom": 2.5, "centre_eV": -6.02, "lower_mark_eV": -9.7, "upper_mark_eV": -2.3}, "H 1s": {"electrons_per_atom": 0.6, "centre_eV": -6.4, "lower_mark_eV": -10.1, "upper_mark_eV": -2.5}, "O 2p": {"electrons_per_atom": 4.6, "centre_eV": -4.02, "lower_mark_eV": -8.3, "upper_mark_eV": -1.4}, "N 2p": {"electrons_per_atom": 3.4, "centre_eV": -6.01, "lower_mark_eV": -10.1, "upper_mark_eV": -1.4}, "S 3p": {"electrons_per_atom": 4.0, "centre_eV": -2.13, "lower_mark_eV": -6.4, "upper_mark_eV": -0.1}, "Cl 3p": {"electrons_per_atom": 5.7, "centre_eV": -0.97, "lower_mark_eV": -1.4, "upper_mark_eV": -0.7}}, "shares_within_0.3_eV_of_the_valence_band_top_percent": {"S 3p": 69, "C 2p": 8, "Cl 3p": 6, "O 2p": 6, "H 1s": 6, "N 2p": 2, "the rest": 2}, "shares_within_0.3_eV_of_the_conduction_band_bottom_percent": {"C 2p": 65, "N 2p": 28, "S 3p": 1, "O 2p": 1, "H 1s": 1, "the rest": 5}, "shares_of_the_highest_filled_state_percent": {"S 3p": 70, "Cl 3p": 9, "C 2p": 8, "O 2p": 6, "H 1s": 5, "N 2p": 2, "the rest": 2}, "shares_of_the_lowest_empty_state_percent": {"C 2p": 64, "N 2p": 28, "S 3p": 1, "H 1s": 1, "O 2p": 1, "the rest": 5}}, "ground_state": {"method": "r²SCAN+rVV10", "program": "our DFT code", "energy_above_hull_meV_per_atom": 204, "magnetic_order": "none"}, "notes_on_the_results": {"notes": ["What a shell has below the lowest energy that is counted, as in the 2s bands of N, O and F, is left out, so its count can be short. That limit may run through a band here, so the marks and centres of H 1s and N 2p may depend on it."]}, "run_times": {"this_property": ["Our DFT code, r²SCAN+rVV10 single point with density of states (56 atoms, 60 k-points, 385-point k-mesh for the density of states): 4.7 min on 16 vCPUs (Intel Xeon)."]}}